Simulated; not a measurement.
{"formula": "NaScS2", "space_group": "R-3m", "property": "band gap", "method": {"name": "HSE06, without phonons or spin–orbit coupling, but for the values that name the coupling", "program": "dft", "known_error": "In our tests on 150 semiconductors to which it gave 1 to 4 eV, HSE06 missed the measured gap by 0.3 eV on average, and was up to about 1 eV too narrow in ionic ones."}, "notes": ["Coordinates of k are in the reciprocal axes of the conventional cell."], "values": {"band_gap_eV": 2.74, "gap_type": "indirect", "valence_top_at": "Γ", "conduction_bottom_at": "zone-boundary point k = (0, 0.5, 1)", "least_direct_gap_eV": 3.68, "least_direct_gap_at": "Γ", "band_gap_with_spin_orbit_eV": 2.71}, "structure": {"cell": {"a": 3.76, "c": 19.697}, "sites": [["Na", "3a", 0, 0, 0], ["Sc", "3b", 0, 0, 0.5], ["S", "6c", 0, 0, 0.2391]], "relaxed_in": "r²SCAN", "starting_structure": "a calculated one from the Materials Project"}, "ground_state": {"method": "r²SCAN", "program": "dft", "energy_above_hull_meV_per_atom": 0, "band_gap_eV": 2.06, "magnetic_order": "none"}, "notes_on_the_results": {"notes": ["The gap with spin–orbit coupling is HSE06's, less the 0.03 eV that the coupling takes from the gap in r²SCAN on this structure."]}, "run_times": {"this_property": ["HSE06 single point with band energies (4 atoms, 108 k-points, bands at 2 k-points): 8 s on 16 vCPUs (AMD EPYC).", "r²SCAN+SOC single point with band energies (4 atoms, 108 k-points, with a search for the band edges over many further k-points): 6 s on 4 vCPUs (AMD EPYC).", "Together these used 2.5 vCPU-minutes.", "Of these, the runs added for a study of the band edges with spin–orbit coupling (methods run: r²SCAN+SOC) used 24 vCPU-seconds.", "A calculation may also rest on runs that weren't added for it."]}}